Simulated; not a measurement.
{"material": "β-Al₀.₂₅Ga₁.₇₅O₃/β-Al₀.₇₅Ga₁.₂₅O₃ on β-Al₀.₅In₀.₂₅Ga₁.₂₅O₃(−201)", "family": "junctions of β-Ga₂O₃'s alloys", "design": {"substrate": "beta-Al0.5In0.25Ga1.25O3", "face": "-201", "first": "beta-Al0.25Ga1.75O3", "second": "beta-Al0.75Ga1.25O3"}, "junction": "β-Al₀.₂₅Ga₁.₇₅O₃/β-Al₀.₇₅Ga₁.₂₅O₃ on β-Al₀.₅In₀.₂₅Ga₁.₂₅O₃(−201)", "structure": "β-gallia", "substrate": "β-Al₀.₅In₀.₂₅Ga₁.₂₅O₃", "face": "(−201)", "method": {"program": "dft", "version": "0.2.0 for most permittivities and relaxations of superlattices", "settings": "PAW at 520 eV. Each layer is relaxed in r²SCAN as a strained bulk crystal. Its band edges are those of a dielectric-dependent hybrid, which is PBE0 with its share of exact exchange set once to the inverse of the layer's electronic permittivity in r²SCAN. r²SCAN adds the shifts from a finer k-mesh and from spin–orbit coupling. The potentials at the atoms of an r²SCAN superlattice line up the two layers, whose middles are held while the interfaces relax, and the barriers are the mean of its two interfaces'."}, "check_against_measurements": {"summary": "The barrier for electrons was compared with 10 measured junctions of β-(Al,Ga)₂O₃ on β-Ga₂O₃ (Bhuiyan et al., 2020, 2021 and 2023; Wakabayashi et al., 2018), each a valence offset from photoemission plus measured gaps, with up to 52% Al, which was rounded to eighths. Its mean error was 0.07 eV in a value and 0.12 eV in a change between two junctions, but nine of the ten come from one laboratory and are uncertain by 0.15 to 0.2 eV, and four are on (100), which isn't offered here since its calculated value depends by up to 0.2 eV on where the alloy's cell is cut. The barrier for holes, on which the type of alignment rests, failed its check, and the face's effect, alloys with In or more Al, other substrates and the gaps are unchecked.", "properties": {"barrier for electrons": {"bar": "met", "least_change_taken_as_resolved": "0.2 eV"}}, "failed": {"barrier for holes": "an error in a change of 0.133 eV, against a bar of 0.06 and 0.125 for predicting no change"}}, "warnings": "An alloy is one small ordered cell, the interfaces are undoped, and the atoms don't vibrate. Whether a layer could be grown, or would relax its strain, separate or take another structure, is untested.", "definitions": "The barrier for electrons is the second layer's conduction edge less the first's, and that for holes is the first's valence edge less the second's. Of the four methods, the last is the result, and the only one that the check against measurements speaks of. The substrate only sets the lattice in the plane. Strain is positive under tension, against a lattice that in an alloy is interpolated linearly between calculated ones.", "barriers_from_the_first_layer_into_the_second_eV": {"r²SCAN": {"electrons": 0.362, "holes": -0.043}, "HSE06": {"electrons": 0.336, "holes": -0.031}, "dielectric-dependent hybrid": {"electrons": 0.399, "holes": 0.079}, "that hybrid with spin–orbit coupling": {"electrons": 0.398, "holes": 0.079}}, "calculated_alignment": "between straddling and staggered, as one barrier is under 0.1 eV", "layers": [{"material": "β-Al₀.₂₅Ga₁.₇₅O₃", "is_an_ordered_model_of_an_alloy": true, "strains_along_the_cell_vectors_in_the_plane_percent": [1.3, 1.03], "principal_strains_in_the_plane_percent": [1.03, 1.3], "strain_along_the_growth_percent": -0.9, "mean_bonds_A": {"Al–O": 1.955, "Ga–O": 2.005, "Ga–O in tetrahedra": 1.85}, "electronic_permittivity_r2scan": 3.69, "share_of_exact_exchange": 0.271, "orbitals_of_the_edges_r2scan": {"valence": {"O 2p": 0.984, "Ga 3d": 0.011}, "conduction": {"O 2s": 0.311, "O 2p": 0.026, "Al 3s": 0.041, "Ga 4s": 0.611, "Ga 4p": 0.01}}, "gap_eV": {"r²SCAN": 3.063, "HSE06": 4.2, "dielectric-dependent hybrid": 5.14, "that hybrid with spin–orbit coupling": 5.14}, "structure_before_relaxing_A": {"symbols": ["O", "O", "O", "O", "O", "O", "O", "O", "O", "O", "O", "O", "Al", "Ga", "Ga", "Ga", "Ga", "Ga", "Ga", "Ga"], "cell": [[14.857613, 0.0, 0.0], [0.0, 3.054, 0.0], [3.388921, 0.0, 4.639094]], "positions": [[3.305763, 0.0, 1.006683], [10.734569, 1.527, 1.006683], [13.151669, 0.0, 1.020601], [5.722863, 1.527, 1.020601], [8.26744, 0.0, 1.22936], [15.696246, 1.527, 1.22936], [9.979094, 0.0, 3.409734], [2.550287, 1.527, 3.409734], [5.094864, 0.0, 3.618494], [12.523671, 1.527, 3.618494], [14.940771, 0.0, 3.632411], [7.511964, 1.527, 3.632411], [5.071922, 0.0, 0.027835], [12.500728, 1.527, 0.027835], [13.174612, 0.0, 4.61126], [5.745805, 1.527, 4.61126], [14.825162, 0.0, 1.786051], [7.396356, 1.527, 1.786051], [3.421371, 0.0, 2.853043], [10.850178, 1.527, 2.853043]]}, "structure_after_relaxing_A": {"symbols": ["O", "O", "O", "O", "O", "O", "O", "O", "O", "O", "O", "O", "Al", "Ga", "Ga", "Ga", "Ga", "Ga", "Ga", "Ga"], "cell": [[14.857613, 0.0, 0.0], [0.0, 3.054, 0.0], [3.451702, 0.0, 4.629088]], "positions": [[3.401211, 0.0, 0.989643], [10.744115, 1.527, 1.019661], [13.194651, 0.0, 1.004938], [5.734076, 1.527, 0.95076], [8.258499, -0.0, 1.220966], [15.742876, 1.527, 1.212109], [9.962544, -0.0, 3.448332], [2.610766, 1.527, 3.407314], [5.162408, 0.0, 3.610341], [12.523025, 1.527, 3.622675], [14.972596, -0.0, 3.625573], [7.590369, 1.527, 3.635842], [5.071643, 0.0, 0.012527], [12.500443, 1.527, 0.021545], [13.211077, -0.0, 4.618202], [5.844449, 1.527, 4.612175], [14.866714, 0.0, 1.761839], [7.382719, 1.527, 1.770526], [3.484148, 0.0, 2.857201], [10.834823, 1.527, 2.88871]]}}, {"material": "β-Al₀.₇₅Ga₁.₂₅O₃", "is_an_ordered_model_of_an_alloy": true, "strains_along_the_cell_vectors_in_the_plane_percent": [2.25, 2.11], "principal_strains_in_the_plane_percent": [2.11, 2.25], "strain_along_the_growth_percent": -1.58, "mean_bonds_A": {"Al–O": 1.959, "Ga–O": 2.01, "Ga–O in tetrahedra": 1.855}, "electronic_permittivity_r2scan": 3.49, "share_of_exact_exchange": 0.287, "orbitals_of_the_edges_r2scan": {"valence": {"O 2p": 0.984, "Ga 3d": 0.01}, "conduction": {"O 2s": 0.304, "O 2p": 0.051, "Al 3s": 0.14, "Ga 4s": 0.497, "Ga 4p": 0.005}}, "gap_eV": {"r²SCAN": 3.382, "HSE06": 4.505, "dielectric-dependent hybrid": 5.618, "that hybrid with spin–orbit coupling": 5.618}, "structure_before_relaxing_A": {"symbols": ["O", "O", "O", "O", "O", "O", "O", "O", "O", "O", "O", "O", "Al", "Al", "Al", "Ga", "Ga", "Ga", "Ga", "Ga"], "cell": [[14.857613, 0.0, 0.0], [0.0, 3.054, 0.0], [3.341792, 0.0, 4.573426]], "positions": [[3.295536, 0.0, 0.992433], [10.724342, 1.527, 0.992433], [13.141301, 0.0, 1.006154], [5.712495, 1.527, 1.006154], [8.254951, 0.0, 1.211958], [15.683757, 1.527, 1.211958], [9.944454, 0.0, 3.361468], [2.515648, 1.527, 3.361468], [5.058104, 0.0, 3.567272], [12.48691, 1.527, 3.567272], [14.903869, 0.0, 3.580993], [7.475063, 1.527, 3.580993], [5.071639, 0.0, 0.027441], [12.500446, 1.527, 0.027441], [13.127766, 0.0, 4.545986], [5.698959, 1.527, 4.545986], [14.807018, 0.0, 1.760769], [7.378211, 1.527, 1.760769], [3.392387, 0.0, 2.812657], [10.821194, 1.527, 2.812657]]}, "structure_after_relaxing_A": {"symbols": ["O", "O", "O", "O", "O", "O", "O", "O", "O", "O", "O", "O", "Al", "Al", "Al", "Ga", "Ga", "Ga", "Ga", "Ga"], "cell": [[14.857613, 0.0, 0.0], [0.0, 3.054, 0.0], [3.464596, 0.0, 4.559967]], "positions": [[3.398204, 0.0, 0.986824], [10.77708, 1.527, 0.975101], [13.136265, 0.0, 0.943026], [5.779131, 1.527, 0.938151], [8.353238, 0.0, 1.161154], [15.697757, 1.527, 1.196844], [10.01684, -0.0, 3.391667], [2.527813, 1.527, 3.394266], [5.126746, -0.0, 3.564794], [12.592934, 1.527, 3.612727], [14.95143, -0.0, 3.59807], [7.610368, 1.527, 3.572968], [5.092832, 0.0, 0.017265], [12.453816, 1.527, 0.018605], [13.27162, -0.0, 4.548311], [5.840522, 1.527, 4.541145], [14.802756, -0.0, 1.729659], [7.457612, 1.527, 1.703774], [3.425166, -0.0, 2.856565], [10.90996, 1.527, 2.848759]]}}], "superlattice": {"thicknesses_A": {"β-Al₀.₂₅Ga₁.₇₅O₃": 13.9, "β-Al₀.₇₅Ga₁.₂₅O₃": 13.7}, "atoms_held": [1, 4, 7, 10, 13, 16, 19, 22, 25, 28, 31, 34, 37, 40, 43, 46, 49, 52, 55, 58, 61, 64, 67, 70, 73, 76, 79, 82, 85, 88, 91, 94, 97, 100, 103, 106, 109, 112, 115, 118], "structure_before_relaxing_A": {"symbols": ["O", "O", "O", "O", "O", "O", "O", "O", "O", "O", "O", "O", "O", "O", "O", "O", "O", "O", "O", "O", "O", "O", "O", "O", "O", "O", "O", "O", "O", "O", "O", "O", "O", "O", "O", "O", "Al", "Al", "Al", "Ga", "Ga", "Ga", "Ga", "Ga", "Ga", "Ga", "Ga", "Ga", "Ga", "Ga", "Ga", "Ga", "Ga", "Ga", "Ga", "Ga", "Ga", "Ga", "Ga", "Ga", "O", "O", "O", "O", "O", "O", "O", "O", "O", "O", "O", "O", "O", "O", "O", "O", "O", "O", "O", "O", "O", "O", "O", "O", "O", "O", "O", "O", "O", "O", "O", "O", "O", "O", "O", "O", "Al", "Al", "Al", "Al", "Al", "Al", "Al", "Al", "Al", "Ga", "Ga", "Ga", "Ga", "Ga", "Ga", "Ga", "Ga", "Ga", "Ga", "Ga", "Ga", "Ga", "Ga", "Ga"], "cell": [[14.857613, 0.0, 0.0], [0.0, 3.054, 0.0], [5.891281, 0.0, 27.567165]], "positions": [[3.401211, 0.0, 0.989643], [6.852913, 0.0, 5.618731], [10.304615, 0.0, 10.247819], [10.744115, 1.527, 1.019661], [14.195817, 1.527, 5.648749], [2.789906, 1.527, 10.277837], [13.194651, 0.0, 1.004938], [1.78874, 0.0, 5.634026], [5.240442, 0.0, 10.263114], [5.734076, 1.527, 0.95076], [9.185778, 1.527, 5.579848], [12.63748, 1.527, 10.208936], [8.258499, 0.0, 1.220966], [11.710201, 0.0, 5.850054], [15.161903, 0.0, 10.479142], [0.885263, 1.527, 1.212109], [4.336965, 1.527, 5.841197], [7.788667, 1.527, 10.470285], [9.962544, 0.0, 3.448332], [13.414246, 0.0, 8.07742], [16.865948, 0.0, 12.706508], [2.610766, 1.527, 3.407314], [6.062468, 1.527, 8.036402], [9.51417, 1.527, 12.66549], [5.162408, 0.0, 3.610341], [8.61411, 0.0, 8.239429], [12.065812, 0.0, 12.868517], [12.523025, 1.527, 3.622675], [15.974727, 1.527, 8.251763], [4.568816, 1.527, 12.880851], [14.972596, 0.0, 3.625573], [3.566685, 0.0, 8.254661], [7.018387, 0.0, 12.883749], [7.590369, 1.527, 3.635842], [11.042071, 1.527, 8.26493], [14.493773, 1.527, 12.894018], [5.071643, 0.0, 0.012527], [8.523345, 0.0, 4.641615], [11.975047, 0.0, 9.270703], [12.500443, 1.527, 0.021545], [1.094532, 1.527, 4.650633], [4.546234, 1.527, 9.279721], [13.211077, 0.0, 4.618202], [16.662779, 0.0, 9.24729], [5.256868, 0.0, 13.876378], [5.844449, 1.527, 4.612175], [9.296151, 1.527, 9.241263], [12.747853, 1.527, 13.870351], [14.866714, 0.0, 1.761839], [3.460803, 0.0, 6.390927], [6.912505, 0.0, 11.020015], [7.382719, 1.527, 1.770526], [10.834421, 1.527, 6.399614], [14.286123, 1.527, 11.028702], [3.484148, 0.0, 2.857201], [6.93585, 0.0, 7.486289], [10.387552, 0.0, 12.115377], [10.834823, 1.527, 2.88871], [14.286525, 1.527, 7.517798], [2.880614, 1.527, 12.146886], [13.75331, 0.0, 14.874088], [17.217906, 0.0, 19.434055], [5.824889, 0.0, 23.994022], [6.274573, 1.527, 14.862365], [9.739169, 1.527, 19.422332], [13.203765, 1.527, 23.982299], [8.633758, 0.0, 14.83029], [12.098354, 0.0, 19.390257], [15.56295, 0.0, 23.950224], [16.134237, 1.527, 14.825415], [4.74122, 1.527, 19.385382], [8.205816, 1.527, 23.945349], [3.850731, 0.0, 15.048418], [7.315327, 0.0, 19.608385], [10.779923, 0.0, 24.168352], [11.19525, 1.527, 15.084108], [14.659846, 1.527, 19.644075], [18.124442, 1.527, 24.204042], [5.514333, 0.0, 17.278931], [8.978929, 0.0, 21.838898], [12.443525, 0.0, 26.398865], [12.882919, 1.527, 17.28153], [16.347515, 1.527, 21.841497], [19.812111, 1.527, 26.401464], [15.481852, 0.0, 17.452058], [18.946448, 0.0, 22.012025], [7.553431, 0.0, 26.571992], [8.090427, 1.527, 17.499991], [11.555023, 1.527, 22.059958], [15.019619, 1.527, 26.619925], [10.448923, 0.0, 17.485334], [13.913519, 0.0, 22.045301], [17.378115, 0.0, 26.605268], [17.965474, 1.527, 17.460232], [6.572457, 1.527, 22.020199], [10.037053, 1.527, 26.580166], [15.447938, 0.0, 13.904529], [4.054921, 0.0, 18.464496], [7.519517, 0.0, 23.024463], [7.951309, 1.527, 13.905869], [11.415905, 1.527, 18.465836], [14.880501, 1.527, 23.025803], [8.769113, 0.0, 18.435575], [12.233709, 0.0, 22.995542], [15.698305, 0.0, 27.555509], [16.195628, 1.527, 18.428409], [19.660224, 1.527, 22.988376], [8.267207, 1.527, 27.548343], [10.300249, 0.0, 15.616923], [13.764845, 0.0, 20.17689], [17.229441, 0.0, 24.736857], [17.812718, 1.527, 15.591038], [6.419701, 1.527, 20.151005], [9.884297, 1.527, 24.710972], [13.780272, 0.0, 16.743829], [17.244868, 0.0, 21.303796], [5.851851, 0.0, 25.863763], [6.407453, 1.527, 16.736023], [9.872049, 1.527, 21.29599], [13.336645, 1.527, 25.855957]]}, "structure_after_relaxing_A": {"symbols": ["O", "O", "O", "O", "O", "O", "O", "O", "O", "O", "O", "O", "O", "O", "O", "O", "O", "O", "O", "O", "O", "O", "O", "O", "O", "O", "O", "O", "O", "O", "O", "O", "O", "O", "O", "O", "Al", "Al", "Al", "Ga", "Ga", "Ga", "Ga", "Ga", "Ga", "Ga", "Ga", "Ga", "Ga", "Ga", "Ga", "Ga", "Ga", "Ga", "Ga", "Ga", "Ga", "Ga", "Ga", "Ga", "O", "O", "O", "O", "O", "O", "O", "O", "O", "O", "O", "O", "O", "O", "O", "O", "O", "O", "O", "O", "O", "O", "O", "O", "O", "O", "O", "O", "O", "O", "O", "O", "O", "O", "O", "O", "Al", "Al", "Al", "Al", "Al", "Al", "Al", "Al", "Al", "Ga", "Ga", "Ga", "Ga", "Ga", "Ga", "Ga", "Ga", "Ga", "Ga", "Ga", "Ga", "Ga", "Ga", "Ga"], "cell": [[14.857613, 0.0, 0.0], [0.0, 3.054, 0.0], [5.891281, 0.0, 27.567165]], "positions": [[3.415577, 0.0, 0.994404], [6.852913, 0.0, 5.618731], [10.29823, -0.0, 10.257137], [10.692579, 1.527, 1.024547], [14.195817, 1.527, 5.648749], [2.792362, 1.527, 10.276236], [13.162505, -0.0, 1.026192], [1.78874, 0.0, 5.634026], [5.241789, 0.0, 10.263038], [5.766503, 1.527, 0.959291], [9.185778, 1.527, 5.579848], [12.637628, 1.527, 10.206775], [8.313702, 0.0, 1.202225], [11.710201, 0.0, 5.850054], [15.163215, 0.0, 10.47963], [0.873559, 1.527, 1.217941], [4.336965, 1.527, 5.841197], [7.785933, 1.527, 10.459064], [9.964627, -0.0, 3.457836], [13.414246, 0.0, 8.07742], [16.875391, 0.0, 12.700967], [2.608976, 1.527, 3.406558], [6.062468, 1.527, 8.036402], [9.458859, 1.527, 12.68289], [5.161181, -0.0, 3.614915], [8.61411, 0.0, 8.239429], [12.032455, -0.0, 12.863213], [12.52124, 1.527, 3.622097], [15.974727, 1.527, 8.251763], [4.600298, 1.527, 12.857835], [14.969836, -0.0, 3.627469], [3.566685, 0.0, 8.254661], [7.070213, 0.0, 12.876749], [7.596012, 1.527, 3.627618], [11.042071, 1.527, 8.26493], [14.481607, 1.527, 12.890646], [5.095955, 0.0, 0.0244], [8.523345, 0.0, 4.641615], [11.97413, -0.0, 9.273796], [12.45518, 1.527, 0.04828], [1.094532, 1.527, 4.650633], [4.547269, 1.527, 9.278554], [13.210031, -0.0, 4.618803], [16.662779, 0.0, 9.24729], [5.302308, 0.0, 13.847526], [5.84577, 1.527, 4.608638], [9.296151, 1.527, 9.241263], [12.725892, 1.527, 13.858536], [14.849826, -0.0, 1.764511], [3.460803, 0.0, 6.390927], [6.915883, 0.0, 11.015719], [7.428993, 1.527, 1.756954], [10.834421, 1.527, 6.399614], [14.285984, 1.527, 11.023307], [3.484471, -0.0, 2.863108], [6.93585, 0.0, 7.486289], [10.342755, -0.0, 12.128165], [10.831027, 1.527, 2.89173], [14.286525, 1.527, 7.517798], [2.896399, 1.527, 12.144106], [13.739744, -0.0, 14.869785], [17.217906, 0.0, 19.434055], [5.831591, 0.0, 23.984737], [6.329223, 1.527, 14.855985], [9.739169, 1.527, 19.422332], [13.201006, 1.527, 23.984005], [8.671619, 0.0, 14.805521], [12.098354, 0.0, 19.390257], [15.561717, -0.0, 23.950624], [16.100227, 1.527, 14.816981], [4.74122, 1.527, 19.385382], [8.205513, 1.527, 23.946674], [3.792251, -0.0, 15.066252], [7.315327, 0.0, 19.608385], [10.778262, -0.0, 24.167291], [11.210496, 1.527, 15.079506], [14.659846, 1.527, 19.644075], [18.126894, 1.527, 24.215891], [5.512778, 0.0, 17.268565], [8.978929, 0.0, 21.838898], [12.431146, -0.0, 26.403627], [12.885363, 1.527, 17.283085], [16.347515, 1.527, 21.841497], [19.871081, 1.527, 26.384773], [15.483407, 0.0, 17.448501], [18.946448, 0.0, 22.012025], [7.588431, 0.0, 26.577699], [8.092595, 1.527, 17.499872], [11.555023, 1.527, 22.059958], [14.983183, 1.527, 26.646085], [10.452276, 0.0, 17.483393], [13.913519, 0.0, 22.045301], [17.32422, -0.0, 26.613098], [17.959379, 1.527, 17.468229], [6.572457, 1.527, 22.020199], [10.048182, 1.527, 26.583143], [15.422228, -0.0, 13.892248], [4.054921, 0.0, 18.464496], [7.520564, 0.0, 23.020514], [8.000363, 1.527, 13.877597], [11.415905, 1.527, 18.465836], [14.879463, 1.527, 23.027494], [8.769962, 0.0, 18.434642], [12.233709, 0.0, 22.995542], [15.649618, -0.0, 27.585554], [16.19413, 1.527, 18.432738], [19.660224, 1.527, 22.988376], [8.290694, 1.527, 27.560798], [10.319893, 0.0, 15.614001], [13.764845, 0.0, 20.17689], [17.225719, -0.0, 24.742823], [17.76446, 1.527, 15.60451], [6.419701, 1.527, 20.151005], [9.884383, 1.527, 24.715611], [13.780439, 0.0, 16.738557], [17.244868, 0.0, 21.303796], [5.899274, 0.0, 25.850997], [6.41195, 1.527, 16.731113], [9.872049, 1.527, 21.29599], [13.318363, 1.527, 25.859198]]}}, "run_times": ["r²SCAN relaxation of a strained layer in the DFT code (20 atoms): 37 s on 16 vCPUs (AMD EPYC).", "r²SCAN bands and permittivity of a strained layer in the DFT code (20 atoms): 190 s on 16 vCPUs (Intel Xeon).", "r²SCAN, HSE06, dielectric-dependent hybrid and spin–orbit levels of a strained layer in the DFT code (20 atoms): 101 s on 16 vCPUs (AMD EPYC).", "r²SCAN relaxation of a strained layer in the DFT code (20 atoms): 22 s on 16 vCPUs (AMD EPYC).", "r²SCAN bands and permittivity of a strained layer in the DFT code (20 atoms): 126 s on 16 vCPUs (AMD EPYC).", "r²SCAN, HSE06, dielectric-dependent hybrid and spin–orbit levels of a strained layer in the DFT code (20 atoms): 46 s on 16 vCPUs (AMD EPYC).", "r²SCAN relaxation of the superlattice (120 atoms): 116 s on 16 vCPUs (AMD EPYC)."]}